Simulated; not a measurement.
{"step": "(CH3)3CNH2* + O* → (CH3)3CNH* + OH*", "covered_by": "O*, 12 in the cell, or 10.7 a nm²", "face": "Mo(110)", "about": "Part of a network of reactions for the thermal atomic layer deposition of Mo on itself. The slab was cut from the crystal at rev-vdW-DF2's lattice (a = 3.149 Å), and is 6.7 Å thick, with its lowest 50% of atoms held. In rev-vdW-DF2's tests of this slab with Cl, CO and an adatom, a finer k-mesh than the energies' moved an energy of adsorption by up to 0.03 eV (1.5%), a wider cell (where the site was the same) by 0.02 eV (0.8%), and more held layers by 0.02 eV (0.9%), where the percentages are of those energies' mean size. ", "method": "Plane-wave PAW DFT in our DFT code. rev-vdW-DF2 made the structures and vibrations, from starts that learned potentials proposed, and r²SCAN+rVV10, optB88-vdW and RPBE are single points on those structures. optB88-vdW is close kin to rev-vdW-DF2, so their agreement shows little. RPBE has no dispersion, so it binds large fragments too weakly, to the slab and to each other. A star marks what is adsorbed. Energies are electronic, with no zero-point energy unless they say so. PET-MAD ran with D3 dispersion. The slab is Mo64, with its lowest 32 atoms held, in a cell of 1.12 nm² by 25 Å, with a dipole correction. Its k-mesh is 2×2 shifted for structures and 3×3 for energies, which are extrapolated from a Gaussian smearing of 0.2 eV. Each energy had a search for lower electronic states. rev-vdW-DF2's also tested for a magnet, and the other methods have spin only where it found one. In a bond or a structure the slab's atoms are marked (s) and the layer's (l), and z is from the slab's highest atom under the layer alone. Atoms count as bonded within 1.22 times the sum of their covalent radii plus 0.1 Å, and hollows of different stacking aren't told apart. Wavenumbers are with the slab held still, so by the reduced mass the stretch of a bond to one of its atoms is too low, by up to about half where that atom is much the lighter. The layer is held still too, so the stretch of a heavy atom's bond to one of its light atoms can be several times too low. The layer's copies are spectators, and whatever the equation names is added to them. Every structure has that same count, which stay whole on the slab but are arranged anew, and its energy is taken against the layer alone, as its own search arranged it, which needn't be the lowest way. What is added can squeeze the spectators into the rest of a small cell, which can cost more than on a wide face at this coverage. Only a metal atom that is added, bare or in a complex, may bond to spectators, and not if one of its ligands is their like. Any other bond to one counts as another species, and so as another step. Whether such a layer would form, or last at a process's temperature, isn't tested here. Each reactant and product is at its lowest found, in a cell of its own with the whole layer.", "the_layer_alone_in_rev-vdW-DF2": {"copies_by_their_bonds": {"O to 3 Mo": 11, "O to 4 Mo": 1}}, "search": "The learned potential PET-MAD began 18 scans and 40 guesses with the bonds half made, tried tops in 64 further arrangements of the spectators, and refined the lowest. DFT tried 3 of its lowest paths, and a lower one may exist. Moves between sites, of the spectators too, are taken to be faster than the step.", "known_errors": ["Against 15 barriers of small molecules on Ru, Rh, Ir and NiAl, derived from measurements (three are those of functionals that match molecular beams, one of them RPBE), the mean absolute error was 0.41 eV (46% of the mean size) in rev-vdW-DF2, 0.50 (55%) in r²SCAN+rVV10, 0.35 (39%) in optB88-vdW and 0.16 (18%) in RPBE. On average rev-vdW-DF2 put the 7 from the gas 0.56 eV (77%) too low, the 5 splittings on the surface 0.29 eV (31%) too low and the 3 recombinations 0.28 eV (22%) too high. In rev-vdW-DF2, 29 differences between them of over 0.2 eV (0.87 on average) were 58% off, and 86% had the right sign. So rev-vdW-DF2 missed our pass mark (0.2 eV and 25%, with differences under 50% off and 85% right in sign). RPBE met it. Trends between faces are barely tested. No measured case had a halogen, a precursor or a large ligand, or was on Mo or a silicide.", "That check is of clean faces. Among spectators only two values were checked, water's binding among O on Ru and CO's barrier to burning among O on Rh (with 0.44 of a layer, against the measured 0.5), and the mean absolute error was 0.18 eV (20% of the mean size) in rev-vdW-DF2, 0.33 (37%) in r²SCAN+rVV10, 0.18 (21%) in optB88-vdW and 0.27 (30%) in RPBE. These are too few for a pass.", "A lower arrangement may exist. A fragment that is no step's reactant has seldom had such a start.", "Of 161 random states and tops on covered faces, a search twice as long from another seed found one lower by over 0.1 eV for 29 (18%), by 1.12 eV at most, and only a higher one for 25. It found one for 1 of the 2 that had none.", "In 14 random cases with no spin in the narrower cells, VASP's r²SCAN+rVV10 gave the saddles' heights over their two ends within 0.008 eV of this program's on average (1.0% of their mean size), and 0.04 eV at worst."], "outcome": "The top is a saddle that was converged on DFT's forces, with a negative curvature along its mode. DFT relaxations from its two sides gave the structures before and after it. Those could stop at 0.05 eV/Å, so either may be a shelf and no true minimum.", "top_above_the_reactants_eV": {"covered": {"rev-vdW-DF2": 1.19, "r²SCAN+rVV10": 1.13, "optB88-vdW": 1.21, "RPBE": 1.4, "range": "0.27 eV, 22% of their mean size (0.08 eV without RPBE)"}, "clean": {"rev-vdW-DF2": 0.91, "r²SCAN+rVV10": 0.93, "optB88-vdW": 0.92, "RPBE": 1.04}}, "rise_of_the_top_from_the_clean_face_eV": {"r²SCAN+rVV10": 0.63, "optB88-vdW": 0.66, "RPBE": 0.99, "signs": "agree"}, "rates": {"about": "By transition-state theory, at kT/h over the highest in free energy of the top and the two sides, with no tunnelling, diffusion or count of equivalent paths. Where two fragments meet, a constant is per site, and is to be multiplied by both coverages. The adsorbate's atoms vibrate harmonically on a rigid slab, with imaginary modes and those under 50 cm⁻¹ raised to that, which understates the entropy of what is loosely bound. They leave out the layer's own vibrations and the entropy of its arrangements. The products apart have no energy here, so no rise to them is counted.", "°C": [200, 300, 400], "forward": {"rev-vdW-DF2_zero_point_change_to_the_top_eV": -0.16, "rev-vdW-DF2_prefactor_over_the_top_at_300_°C_per_s": "2.2e+12", "log10_rate_constant_per_s": {"rev-vdW-DF2": [1.4, 3.3, 4.7], "r²SCAN+rVV10": [2.0, 3.8, 5.1], "optB88-vdW": [1.1, 3.1, 4.5], "RPBE": [-0.8, 1.5, 3.2], "range": [2.8, 2.3, 1.9], "range_without_RPBE": [0.9, 0.7, 0.6]}}}, "in_rev-vdW-DF2": {"apart": {"(CH3)3CNH2*": "N to 1 Mo", "O*": "O to 3 Mo", "OH*": "O to 3 Mo"}, "along_the_path": {"before": {"eV_against_the_top_on_the_structures_mesh": -1.13, "parting_N14–H15_Å": 1.03, "forming_H15–O17_Å": 2.59, "bonded": "N to 1 Mo; O to 4 Mo"}, "top": {"eV_against_the_top_on_the_structures_mesh": 0.0, "parting_N14–H15_Å": 1.47, "forming_H15–O17_Å": 1.12, "bonded": "N to 2 Mo; O to 3 Mo"}, "after": {"eV_against_the_top_on_the_structures_mesh": -0.75, "parting_N14–H15_Å": 3.01, "forming_H15–O17_Å": 0.98, "bonded": "N to 2 Mo; O to 3 Mo"}}, "at_the_top": {"bonds_to_the_slab_Å": {"N14–Mo(s)": [2.29, 2.34], "O17–Mo(s)": [2.12, 2.18, 2.21]}, "own_bonds_Å": {"C1–C5": 1.54, "C5–C6": 1.53, "C5–C10": 1.52, "C5–N14": 1.52}, "bader_charge_e": -0.95, "bader_charges_e": {"C1": 0.01, "C5": 0.3, "C6": 0.02, "C10": 0.01, "N14": -1.12, "O17": -1.17}, "work_function_eV": {"the_layer_alone": 5.94, "with_it": 5.24}, "wavenumbers_cm-1": "969i 67 86 100 170 197 220 239 245 288 313 351 371 379 453 470 527 610 731 748 846 899 918 933 1001 1016 1150 1160 1200 1222 1332 1350 1354 1383 1424 1429 1435 1450 1460 1465 1743 2930 2945 2953 2996 3005 3007 3015 3046 3051 3228", "to_the_nearest_spectators_Å": ["H7–O(l) 2.32", "H16–O(l) 2.43", "H11–O(l) 2.44"], "structure_Å": "C1 0.00 0.00 4.10; H2 -0.35 -0.13 5.13; H3 1.10 0.06 4.12; H4 -0.40 0.95 3.72; C5 -0.47 -1.18 3.24; C6 0.08 -2.49 3.81; H7 -0.26 -3.36 3.24; H8 -0.26 -2.60 4.85; H9 1.18 -2.49 3.82; C10 -2.00 -1.20 3.20; H11 -2.39 -2.06 2.66; H12 -2.38 -1.27 4.23; H13 -2.40 -0.27 2.77; N14 0.13 -0.96 1.85; H15 0.50 0.46 1.77; H16 1.14 -1.11 1.99; O17 0.79 1.28 1.06; Mo(s) 0.27 -2.39 0.01; Mo(s) -0.67 0.05 -0.04; Mo(s) 2.18 0.26 -0.27; Mo(s) 1.54 2.85 -0.15; O(l) -1.11 -3.45 1.09; O(l) 3.35 -0.67 1.09; O(l) -3.76 -3.36 1.10"}}, "run_times": ["a search for a fragment's layers with the learned potential PET-MAD (89 atoms): 1,288 s on 16 vCPUs (AMD EPYC).", "anneals by molecular dynamics, and relaxations with a learned potential, and not DFT (76 atoms): 125 s on one shared H100.", "relaxations with a learned potential, and not DFT (76 atoms): 2 s on one shared H100.", "rev-vdW-DF2 relaxation of a slab in our DFT code, 5 runs (76 atoms): 40 to 76 s each on 16 vCPUs (AMD EPYC).", "rev-vdW-DF2 single point on a slab in our DFT code, with a search for lower electronic states, 4 runs (76 to 93 atoms): 20 to 1,055 s each on 16 vCPUs (AMD EPYC, Intel Xeon).", "a search for a fragment's poses with the learned potential PET-MAD (80 atoms): 191 s on 16 vCPUs (AMD EPYC).", "a search for a step's saddles with the learned potential PET-MAD, 2 runs (81 to 93 atoms): 1,083 to 1,332 s each on 16 vCPUs (AMD EPYC).", "a search for a fragment's poses among spectators with the learned potential PET-MAD (92 atoms): 357 s on 16 vCPUs (AMD EPYC).", "rev-vdW-DF2 search for a saddle and its ends in our DFT code, with the learned potential PET-MAD choosing the steps (93 atoms): 2,869 s on 16 vCPUs (Intel Xeon).", "r²SCAN+rVV10 single point on a slab in our DFT code, with a search for lower electronic states, 2 runs (76 to 93 atoms): 150 to 225 s each on 16 vCPUs (AMD EPYC).", "optB88-vdW single point on a slab in our DFT code, with a search for lower electronic states, 2 runs (76 to 93 atoms): 68 to 217 s each on 16 vCPUs (AMD EPYC, Intel Xeon).", "RPBE single point on a slab in our DFT code, with a search for lower electronic states, 2 runs (76 to 93 atoms): 35 to 58 s each on 16 vCPUs (AMD EPYC).", "rev-vdW-DF2 force constants of an adsorbate by finite differences in our DFT code, 3 runs (93 atoms): 481 to 2,083 s each on 16 vCPUs (AMD EPYC, Intel Xeon)."]}